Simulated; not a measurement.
{"formula": "SrNb2O6", "space_group": "P2_1/c", "property": "point defect", "of": {"defect": "interstitial Sr"}, "method": {"name": "r²SCAN supercell at one k-point, searched from several starting structures in PBEsol, relaxed in VASP, given its energies by single points in our DFT code, corrected for its size, and set against HSE06's band edges", "program": "VASP 6.6.1 for the supercells' structures, with our DFT code for their energies, our DFT code for the band edges and the permittivity, and pydefect 0.10.1 for the correction", "known_error": "This sort of defect wasn't checked systematically, but donors' levels deeper than 0.1 eV were 0.4 eV from measured ones on average, and anion vacancies' 0.6 eV; formation energies were 0.5 eV off for Schottky and Frenkel pairs, nearly all in halides, and a like calculation of neutral oxygen vacancies was 0.8 eV off. All those tests but the oxygen vacancies' had VASP's energies for the supercells, and not our DFT code's. The cells weren't relaxed again in our DFT code, which would usually change the energies only slightly. A capture's relaxation and emission peak are more sensitive to that."}, "notes": ["Charges from +2 to 0 were calculated, in a supercell of 72 atoms whose images lie 9.5 Å apart. There, at one mean-value k-point, away from Γ, VASP relaxed six defect structures with PBEsol, and then, with r²SCAN, the best at each charge that the defect held. A relaxation stops, often at its first step in the second functional, once it is predicted to gain under 4 meV more in the first or 8 meV in the second, and that gain is counted. One that runs out of steps may have up to 50 meV left. The size correction (after Kumagai and Oba) uses a static permittivity of 16 to 51 by axis.", "Only its likeliest places were calculated, so a lower one may have been missed. Only the nearest neighbours are listed, so longer bonds may be left out. In such a compound of Nb, HSE06's gap may be too wide as well as too narrow, and the levels' depths err with it. The edges' error also passes into the formation energies of charged states, and of those with a shallow or localised carrier.", "The remaining notes are on the crystal's structure and ground state.", "In a wide-gap oxide of Ti, V, Nb, Ta, Mo or W, the gap in r²SCAN is typically 0 to 15% below the measured edge of absorption, by our tests."], "caution": "Some of these results are doubtful; see the notes after them.", "values": {"host_band_gap_eV": 4.53, "stable_charges": [2, 1, 0], "further_charges_may_be_stable": true, "transition_levels": [{"charges": "+2/+1", "above_valence_band_eV": 4.16, "below_conduction_band_eV": 0.37, "kind": "electron localised at the defect"}, {"charges": "+1/0", "above_valence_band_eV": null, "below_conduction_band_eV": null}], "formation_energy_with_fermi_level_at_valence_band_top_eV": {"+2": -6.12, "+1": -1.96, "0": null}, "formation_energy_with_fermi_level_in_mid_gap_eV": -1.59, "growth_for_these_energies": {"favours_the_defect": "most", "chemical_potentials_from_elements_at_0_K_eV": {"Sr": -3.06}, "in_equilibrium_with": ["solid Sr₂Nb₂O₇ from the Materials Project", "solid SrNb₂O₄ from the Materials Project"]}, "opposite_growth": {"chemical_potentials_from_elements_at_0_K_eV": {"Sr": -6.81}, "in_equilibrium_with": ["O₂ gas at 1000 K and 1 bar", "solid SrNb₄O₁₁ (structure by analogy)"], "adds_to_formation_energy_eV": 3.75}, "unpaired_electrons": {"+2": 0, "+1": 1}, "capture_of_a_carrier": {"charge_before": 1, "captures": "hole", "zero_phonon_line_eV": 4.16, "relaxation_energy_eV": 0.96, "mean_phonon_energy_meV": 69, "huang_rhys_factor": 13.9, "classical_barrier_to_nonradiative_capture_eV": 2.68, "emission_peak_if_radiative_eV": 3.21, "emission_width_at_300_K_eV": 0.65}}, "structure": {"cell": {"a": 7.717, "b": 5.601, "c": 11.046, "beta": 90.32}, "sites": [["Sr", "4e", 0.2499, 0.0352, 0.0391], ["Nb", "4e", 0.0122, 0.5258, 0.144], ["Nb", "4e", 0.4765, 0.0336, 0.3573], ["O", "4e", 0.0336, 0.7187, 0.9743], ["O", "4e", 0.0483, 0.6373, 0.712], ["O", "4e", 0.2486, 0.1408, 0.3711], ["O", "4e", 0.2508, 0.0328, 0.6462], ["O", "4e", 0.4491, 0.6421, 0.7129], ["O", "4e", 0.4668, 0.7195, 0.9743]], "relaxed_in": "r²SCAN", "starting_structure": "a measured one from the Crystallography Open Database"}, "ground_state": {"method": "r²SCAN", "program": "our DFT code", "energy_above_hull_meV_per_atom": 0, "magnetic_order": "none"}, "notes_on_the_results": {"notes": ["Aligned by the mean electrostatic potential, HSE06's valence-band top lies 0.72 eV below r²SCAN's, and its conduction-band bottom 0.30 eV above r²SCAN's, whose gap is 3.51 eV with the supercell's settings. Unless it is said below, a deep level stays put while those edges move, so its depth changes by that edge's shift.", "The formation energies and levels are from single points in our DFT code with r²SCAN, at the same k-point, on the structures that VASP relaxed: the perfect cell's and the defect's at charges of +2, +1 and 0, and also as the trapped electron distorts it. The elements' energies are our DFT code's too, as the chemical potentials are. The structures, the spins, the orbitals that decide which states count, the band masses and the relaxation that follows a capture are VASP's. So are r²SCAN's own gap and band edges above, and the energy by which the perfect crystal traps a carrier, which therefore compares only roughly with the energies here.", "At the level (+2/+1) the electron is localised on a pair of Nb that were 3.11 Å apart. Its energy is taken from the orbital that it fills, in the distorted cell with that orbital empty, since r²SCAN would spread it out, and moves with the conduction-band bottom from r²SCAN to HSE06. The level (+1/0) isn't given: a further electron may well be held like the one before it, but this method can't show how deeply. It isn't known whether the defect can turn negative.", "At a charge of +2, it has 8 O at 2.37 to 2.60 Å, and one Sr atom has moved 0.7 Å away from it. At a charge of +1 the defect has the localised electron. It is shared by two Nb, which close from 3.11 to 2.90 Å and hold 40% and 30% of its orbital.", "From its element at 0 K, whatever else that would form, it costs 3.06 eV less.", "At a charge of +1 the defect can capture a hole from the valence-band top, which frees 4.16 eV. The atoms then move, by 2.5 amu^½ Å in mass-weighted distance, and give 0.96 eV to phonons, so the emission peaks at 3.21 eV. Of that relaxation, 0.27 eV is the correction for the cell's size, mostly for the ions' polarisation beyond it. The motion and its forces are only those within the cell. By the forces that set off that motion, the phonons' mean energy is 69 meV, and so the Huang–Rhys factor is 14. That makes the band 0.60 eV wide at half its height in the cold, and 0.65 eV at 300 K. The two states' parabolas cross 2.7 eV up, which is the classical barrier to capture without light. Any error in HSE06's gap passes into these energies. Stiff modes rule the phonons' mean energy, so the Huang–Rhys factor is a lower bound. The hole is taken from its band's edge, though by this method it first traps itself in this crystal, by 0.84 eV, which would lower the zero-phonon line by as much. In our tests in GaN, this method's emission peaks were 0.15 to 0.9 eV too low.", "These further numbers aren't settled. A state at a charge of 0 isn't counted, since this method can't put a further, loosely held electron on the same footing as the trapped first one. If it is counted, then by r²SCAN's own states, at +2, +1 and 0, without the trapped one, (+1/0) lies 0.07 eV below the conduction-band bottom. A carrier in a wide orbital is counted from its band edge there, and moves with it from r²SCAN to HSE06. The energy of so spread an electron depends on the cell. At its one k-point, the perfect crystal's lowest empty level lies 0.06 eV above the conduction-band bottom.", "By this method an electron also traps itself in the perfect crystal, by perhaps 0.20 eV, so no more than the rest of its depth binds it to the defect.", "These numbers aren't settled, and are only for information. With the Fermi level at the valence-band top, the formation energy came out at 2.54 eV or less at a charge of 0. A bound isn't a run's energy, but that of the next charge with a weakly bound carrier added.", "O₂ is taken as no richer than at 1000 K and 1 bar, and all else is at 0 K. With the Fermi level less than 3.06 eV above the valence-band top its energy is below zero, so it would form until it had pushed the Fermi level back."]}, "run_times": {"this_property": ["Our DFT code, r²SCAN single point, 7 runs: from 13 s (73 atoms, 1 k-point) to 54 s (36 atoms, 90 k-points) on 4 vCPUs (Intel Xeon), summing to 3.4 min.", "Our DFT code, HSE06 single point (36 atoms, 18 k-points): 1.7 min on 16 vCPUs (AMD EPYC 9R45).", "Our DFT code, r²SCAN single point with band energies, 2 runs (36 atoms, 48 k-points): 35 s (bands at 4 k-points) and 85 s (bands at 12 k-points) on 4 vCPUs (Intel Xeon).", "Our DFT code, r²SCAN DFPT Γ-point phonons, permittivity and Born charges with their ground state (36 atoms, 24 k-points, further k-points of its own for the field's response): 7 s on one H100 GPU.", "pydefect, finite-size charge corrections, 14 runs: 1 to 4 s each on 4 vCPUs (AMD EPYC), summing to 37 s.", "Its runs, timed or not, include those on the perfect crystal, and any on an element, but not those behind its hull of competing phases."]}}